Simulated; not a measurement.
{"film": "amorphous In₂O₃", "defect": "one H in an oxygen vacancy", "method": "Plane-wave PAW DFT in VASP 6.6.1, with the potentials In_d, Ga_d_GW, Zn, O and H, at 450 eV, in a periodic amorphous cell of about 72 metal atoms, made self-consistent at the one k-point (¼, ¼, ¼). Each run begins with a rough one in PBEsol, which in a charged cell gives a BRMIX warning, as it starts from neutral atoms. Every run is a single point at a structure that r²SCAN relaxed in our DFT code, in a cell that a learned potential had quenched. A defect's structure is a minimum from a search about one site. It needn't be the lowest there, nor its charge the stable one. The cell has one defect for about 100 O, and a uniform background cancels any charge. Its O are matched to the perfect film's by the least movement, which also names any vacant site, and a distance from the defect is from the nearest of that site and its H. r²SCAN and LAK are meta-GGAs, and HSE06 is a screened hybrid. A quadrupole coupling, as NMR sees it, is C_Q = eQV_zz/h, where V_zz is the largest principal value in size of the electric field gradient at the nucleus, with the atoms at rest and no spin. η is that tensor's asymmetry, from 0 to 1, and near 1 the sign of C_Q means little. Q is 2.85783 for ²H, −25.58 for ¹⁷O, 772 for ¹¹⁵In, 107 for ⁷¹Ga and 122 for ⁶⁷Zn, in mb (Pyykkö, Mol. Phys. 116, 1328, 2018), the last good to 8%. The cores are frozen, so their polarisation is left out. The atoms described are any H, any hydroxyl's O, the nearest metal to any H on metal and, where electrons are trapped, the nearby metal or pair of metals whose spheres gain most s electrons in r²SCAN. Beside an H, those must also match the metals that hold the electrons in our DFT code. If that leaves no O or no metal, the most changed one is added, which is that within 4 Å whose 1s level the defect moves most, up or down. In, Ga and Zn count as bonded to O within 2.65, 2.35 and 2.5 Å, and to H within 2.45, 2.2 and 2.25, and H to O within 1.3.", "film's_making": "The film is modelled by 7 cubic, periodic and stoichiometric cells of 180 atoms, with no surface and no hydrogen of their own. A learned potential cooled each from a melt, at 30 K/ps from 1,900 to 700 K, at no pressure. Most compositions were cooled more slowly, but those like this one then tend to crystallise. 5 more of this film's cells were dropped for beginning to crystallise. r²SCAN relaxed the cells to zero pressure, though a cube keeps a shear stress of about 1 GPa, and aged them: it put a vacancy (neutral, and +2) or a proton at each O, or a hydride beside each metal atom, relaxed, undid that and relaxed again, and kept any form that was over 0.04 eV lower with no O–O or metal–metal bond. A wider search can still find lower ones. A sputtered or ALD film isn't made so, and its structure may differ.", "known_errors": "Against PySCF's r²SCAN with all electrons in 11 small molecules, the gradients at In, Ga and Zn were on average 10 to 12% too small with the usual potentials, and 2 to 4% with semicore ones, which free the next s and p shells. With either they were about 4% too small at O, and 3% too large at H. In four cells of amorphous InGaZnO₄, semicore potentials raised In's by 10%, Ga's by 9% and Zn's by 4%. No value here is corrected for that. In five defects' cells with the usual potentials, a cutoff of 600 eV or four k-points moved an element's in r²SCAN by under 1% on average. No larger cell was tried, and no second code has repeated a film.", "lab_check": "Against seven measured couplings of Zn, Ga and O in crystalline oxides and hydroxides, r²SCAN's median miss was 20%, which misses our bar of 15%, LAK's 20% and HSE06's 18%. r²SCAN's were 20 to 26% too small at three Ga, 43% at the one Zn, and up to 17% too large at three O. With semicore potentials, which we tried afterwards, its median miss was 18%. We found none at In or H, or in a film.", "series": "Quadrupole couplings: single H atoms in oxygen vacancies in amorphous In₂O₃", "cell": {"name": "cell 6, site 162", "atoms_with_no_defect": "In72 O108", "side_Å": 13.45, "film's_density_g/cm³": 6.77}, "charge": "−1", "hydrogen_is": "H on metal", "metals_about_the_vacant_site_in_the_perfect_film": "In4", "atoms_within_4_Å_of_the_defect_or_described_below,_by_their_numbers_in_this_cell,_xyz_in_Å": "the vacant site: -0.95 -2.34 0.62; H 179: 0.00 0.00 0.00; In 53: 0.25 -2.93 -0.58; In 6: -0.40 1.13 -1.43; In 18: -2.45 -2.14 -0.84; In 17: -2.20 -3.82 1.89; In 55: 2.50 0.07 -0.32; O 136: 1.72 1.12 1.48; In 40: 0.97 -0.78 2.30; O 157: 1.83 -1.83 0.53; O 160: 1.57 0.80 -2.03; O 80: -1.76 2.05 0.04; O 124: -1.91 -0.39 -1.98; O 90: -3.16 -0.42 0.47; O 100: -0.39 -4.76 2.18; O 112: -2.87 -2.17 2.92; O 105: -3.36 -4.09 0.14; In 28: -2.11 1.12 1.91; O 162: -0.81 0.00 2.96; O 122: 0.28 -2.29 3.61; O 151: -1.59 -3.28 -2.52; O 132: 0.81 -2.17 -2.48; O 147: 0.28 3.20 -1.71; In 24: 0.86 2.93 2.00; O 120: 0.98 -4.77 -1.41; In 26: -3.40 1.12 -1.03; In 50: -1.49 -1.39 4.41", "about_this_form": ["A wider search in r²SCAN has since found a lower form at this site and charge.", "In r²SCAN this form's highest filled level lies over the conduction edge or within 0.3 eV of it, so in a larger cell the band may take its electrons.", "Its H is bonded as at charge +1, and metals nearby trap the two further electrons. Except in Ga-rich films with no In, such forms nearly always lie over their site's form at +1 in HSE06, even with the Fermi level at the conduction edge."], "nuclei": [{"nucleus": "²H of atom 179", "is": "an H on metal", "neighbours_(and_how_many_O_each_metal_has)": "In at 1.87 Å (5 O); nearest O at 2.53 and 2.64 Å", "C_Q_MHz": {"r²SCAN": 0.039, "LAK": 0.04, "HSE06": 0.04}, "η": {"r²SCAN": 0.21, "LAK": 0.2, "HSE06": 0.21}}, {"nucleus": "¹⁷O of atom 100", "is": "the most changed O within 4 Å", "neighbours_(and_how_many_O_each_metal_has)": "In at 2.06 Å (4 O), In at 2.09 Å (5 O), In at 2.10 Å (6 O)", "from_the_defect_Å": 2.94, "in_the_perfect_film": "In at 2.05 Å (5 O), In at 2.07 Å (5 O), In at 2.09 Å (6 O)", "moved_from_there_Å": 0.14, "in_the_perfect_film_in_r²SCAN": {"C_Q_MHz": 4.57, "η": 0.7}, "C_Q_MHz": {"r²SCAN": 4.48, "LAK": -4.14, "HSE06": 4.79}, "η": {"r²SCAN": 0.98, "LAK": 0.99, "HSE06": 0.94}}, {"nucleus": "¹¹⁵In of atom 6", "is": "the nearest metal to an H on metal", "neighbours": "O at 2.09, 2.19, 2.21, 2.22 and 2.29 Å; H at 1.87 Å; nearest metal In at 3.02 Å", "from_the_defect_Å": 1.87, "in_the_perfect_film": "O at 2.03, 2.09, 2.15, 2.19, 2.34 and 2.41 Å; nearest metal In at 3.01 Å", "moved_from_there_Å": 0.23, "in_the_perfect_film_in_r²SCAN": {"C_Q_MHz": 288, "η": 0.58}, "C_Q_MHz": {"r²SCAN": 234, "LAK": 231, "HSE06": 244}, "η": {"r²SCAN": 0.12, "LAK": 0.14, "HSE06": 0.12}}, {"nucleus": "¹¹⁵In of atom 53", "is": "a metal with a share of the trapped electrons", "neighbours": "O at 2.12, 2.15 and 2.22 Å; nearest metal In at 2.82 Å", "from_the_defect_Å": 1.8, "in_the_perfect_film": "O at 2.06, 2.06, 2.06, 2.21 and 2.36 Å; nearest metal In at 3.10 Å", "moved_from_there_Å": 0.29, "s_electrons_gained_in_r²SCAN": 0.14, "in_the_perfect_film_in_r²SCAN": {"C_Q_MHz": -302, "η": 0.3}, "C_Q_MHz": {"r²SCAN": -270, "LAK": -286, "HSE06": -289}, "η": {"r²SCAN": 0.29, "LAK": 0.26, "HSE06": 0.29}}, {"nucleus": "¹¹⁵In of atom 18", "is": "a metal with a share of the trapped electrons", "neighbours": "O at 2.15, 2.20, 2.20, 2.27 and 2.37 Å; nearest metal In at 2.82 Å", "from_the_defect_Å": 2.1, "in_the_perfect_film": "O at 2.13, 2.16, 2.16, 2.19, 2.19 and 2.32 Å; nearest metal In at 3.10 Å", "moved_from_there_Å": 0.25, "s_electrons_gained_in_r²SCAN": 0.06, "in_the_perfect_film_in_r²SCAN": {"C_Q_MHz": 98, "η": 0.67}, "C_Q_MHz": {"r²SCAN": -77, "LAK": -90, "HSE06": -86}, "η": {"r²SCAN": 0.99, "LAK": 0.86, "HSE06": 0.99}}], "other_atoms_within_4_Å": {"columns": "the atom (and its neighbours), its distance from the defect in Å, C_Q in MHz in the perfect film in r²SCAN, the same here in r²SCAN, LAK and HSE06, and η here in r²SCAN", "rows": ["In 17 (4 O, was 5 O) 2.31 228 -149 -147 -160 0.43", "In 55 (5 O) 2.52 -181 -187 -183 -198 0.49", "O 136 (In3, was In4) 2.53 -3.90 -4.76 -4.48 -5.03 0.82", "In 40 (5 O, was 6 O) 2.62 -217 292 288 308 0.67", "O 157 (In4) 2.64 1.82 1.93 1.83 1.98 0.63", "O 160 (In3) 2.69 4.63 3.67 3.45 3.88 0.70", "O 80 (In4) 2.70 -1.84 2.74 2.57 2.91 0.97", "O 124 (In4) 2.78 3.51 3.11 2.97 3.35 0.49", "O 90 (In4) 2.93 4.22 3.13 2.93 3.34 0.27", "O 112 (In4) 3.00 2.68 3.96 3.73 4.14 0.56", "O 105 (In4) 3.02 5.08 5.43 5.09 5.69 0.50", "In 28 (5 O) 3.06 135 -171 -171 -179 0.93", "O 162 (In3) 3.07 5.60 5.16 4.73 5.45 0.33", "O 122 (In3) 3.23 3.28 3.90 3.50 4.20 0.48", "O 151 (In3, was In4) 3.34 -2.75 -2.07 -1.92 -2.14 0.82", "O 132 (In4) 3.39 2.20 2.60 2.40 2.78 0.38", "O 147 (In4, was In3) 3.64 4.34 -3.00 -2.80 -3.18 0.51", "In 24 (4 O) 3.65 237 388 381 408 0.31", "O 120 (In4) 3.72 -2.43 -1.78 -1.60 -1.86 0.10", "In 26 (6 O) 3.72 -126 203 200 213 0.55", "In 50 (6 O) 3.95 -157 -139 -137 -146 0.63"]}, "run_times": ["r²SCAN ground state, with core levels and field gradients, in VASP, 2 runs (180 atoms): 501 to 550 s each on 16 vCPUs (AMD EPYC).", "LAK ground state, with core levels and field gradients, in VASP (180 atoms): 980 s on 16 vCPUs (AMD EPYC).", "HSE06 ground state, with core levels and field gradients, in VASP (180 atoms): 2,222 s on 16 vCPUs (Intel Xeon)."]}